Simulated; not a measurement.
{"kind": "the pinning of a ferroelectric domain wall by a point defect", "material": "ZrO₂", "phase": "the polar orthorhombic phase (Pca2₁), with its long axis a, its polar and spacer layers of oxygen stacked along b, and its polar axis c. Its non-polar parent is taken as the cubic fluorite", "condition": "on its own relaxed lattice", "wall": "180° wall on (100), with the tetragonal pattern reversed and the polar layers in register", "domains": "B is A under the operation (a,b,−c) about a cation's site of the cubic fluorite. The tetragonal pattern is the oxygen columns' alternating shift along a.", "route": "As the wall moves, the threefold oxygens pass through the cations' plane, into the next tetrahedron along c.", "defect": "Y in place of Zr paired with a vacancy of O, with a charge of +1", "site": "at (0, 0, 0) and (−0.25, −0.25, 0.25) of the non-polar parent's cell. The oxygen's site has 3 cation neighbours in A and 3 in B", "method": "Plane-wave PAW DFT at 0 K, with no applied field and no zero-point energy, in our DFT code, whose builds are named with the runs below. The main method is r²SCAN+rVV10, on whose forces the structures were relaxed. The periodic cell has 192 sites and two walls, and is 42 Å long. Its vectors are held at the clean cell's, midway through a step. The defect repeats every 7.2 Å along the wall, one to 51 Å², and every energy is for that area. A uniform background balances its charge, with no correction. Its images make a charged sheet, whose field can attract a wall that is more polarisable than a domain. One wall was put at 6 places, 2.6 Å apart. At each, the defect began on its own site, wherever the switching had carried that, and its diffusion wasn't searched. Deep in a domain the defect lies 11.2 Å or more from either wall. Each time DFT relaxed it, the learned potential PET-MAD then relaxed 11 shaken copies, and DFT tried the lowest other forms that it found, and those from the wall's other places, if any. PET-MAD also relaxed up to 24 starts each time with one nearby oxygen moved by about 1 Å. DFT tried up to three low forms from those, and any like forms from the other places, short of a hop, which lowered none of the structures. Switching carries one part of the defect along, and a wall that leaves it behind wasn't calculated. A wall's stated distance leaves out any slide or lean of under a fifth of a step. At its lowest place, the host's moves and any empty site count from a clean cell whose wall lies only about there, which can shift them by 0.1 Å or more. A climbing elastic band joins each place to the next. It began on the clean wall's path, and on another too where PET-MAD found a lower one from other orders of the moving rows. The values in r²SCAN, PBEsol, LDA and HSE06 are single points on the main method's structures, stretched to each one's own lattice, which tend to agree better than separate relaxations would. Our DFT code's energies are on a shifted 2×2×1 k-mesh, at a cutoff of 540 eV (510 in HSE06). Its search for lower electronic states was on for each of those points, which were closed shells, without spin.", "numerical_checks": "For 55 cases in AlN, GaN and ZnO, a cell of 1.5 or 2 times the area, with longer columns, changed 54 bindings by 0.012 eV on average (7% of their mean size, and 0.15 eV at most, though some under 0.04 eV rose by half or more), and one by 0.22 eV, or 46% (GaN's N vacancy with a charge of +3, which took another form in the wider cell). But the barrier through the defect, less the clean wall's, fell in 46 of the 47 that have one, on average by about 100% of its mean size, and in nine enough to change its sign. For three defects in PbTiO₃, at 2.25 times the area, those two changes were 27% and 87%. For six at HfO₂'s Pbca wall, at twice the area, they were 7% and 104%, and for a charged vacancy the second changed sign. At another of HfO₂'s (010) walls three bindings fell by 8 to 38%, most for a charged vacancy that had held the wall partway through a step. So barriers, and such bindings, hold only for the cell that is named. Other walls of fluorites, and the niobates, hadn't been compared so. In 16 cases VASP's bindings on the same structures differed by 4% on average. Three times as many shaken copies changed none of 15 defects in AlN, HfO₂ and PbTiO₃ by over 1 meV, but shakes can miss a lower form altogether. Only fluorites can have had such starts, and the method says if they did. ", "series": ["The 180° wall on (100), with the tetragonal pattern reversed and the polar layers in register, moving so that the threefold oxygens pass through the cations' plane, into the next tetrahedron along c, in ZrO₂, on its own relaxed lattice, with a defect at (0, 0, 0) and (−0.25, −0.25, 0.25) of the non-polar parent's cell, in a supercell of 192 sites, changing the defect", "The 180° wall on (100), with the tetragonal pattern reversed and the polar layers in register, moving so that the threefold oxygens pass through the cations' plane, into the next tetrahedron along c, with Y in place of a cation paired with a vacancy of O, with a charge of +1, at (0, 0, 0) and (−0.25, −0.25, 0.25) of the non-polar parent's cell, in a supercell of 192 sites, changing the crystal"], "lab_check": "No measured wall energy, barrier or binding energy was found for HfO₂ or ZrO₂, so these values are unchecked. Of the first twelve 180° walls calculated in Hf₀.₅Zr₀.₅O₂, the main method's lowest is the one that is locally Pbca, which is the one that has been imaged (PMC8814215). That is a weak test, since earlier calculations agree. A preprint's line scans find more La at two of HfO₂'s walls than in the domains (arXiv:2603.15041), and our mark, set beforehand, was that La paired with a vacancy binds by over 0.05 eV at more than half of the walls. It does so at four of the six that were calculated, one of them by only 0.07 eV, and the other two give no binding, since the vacancy hops. That too is weak, as it tests only a sign, and our rule for telling a hop was settled after those runs.", "doubts": ["Some of these results are doubtful; see the notes after them."], "frame": "The wall lies in the xy plane, with the domain A above it and B below, and a step moves it upwards, so that B grows. From the non-polar parent, A's cations are shifted against its anions towards +x, and B's towards −x, and at a 90° wall both towards +z as well. A row is a line of atoms along x.", "meanings": "The binding energy is how far the lowest of the wall's places lies below the defect deep in the domain that it prefers. It's about zero or negative for a defect that repels the wall. It's counted from the named site, and another may be far lower even in a domain. The highest climb is the largest rise from any place to a later one as the wall passes, where steps beyond those calculated are taken to have the clean barrier.", "binding_energy_eV": {"r²SCAN+rVV10": 1.044, "r²SCAN": 1.083, "PBEsol": 0.979, "LDA": 0.958, "HSE06": 1.151}, "energy_deep_in_B_less_that_deep_in_A_eV": {"r²SCAN+rVV10": -0.005, "r²SCAN": -0.005, "PBEsol": -0.005, "LDA": -0.007, "HSE06": -0.006}, "clean_wall's_barrier_eV": {"r²SCAN+rVV10": 0.077, "r²SCAN": 0.071, "PBEsol": 0.086, "LDA": 0.103, "HSE06": 0.079}, "highest_climb_to_pass_the_defect_upwards_and_downwards_eV": {"r²SCAN+rVV10": [1.168, 1.236], "r²SCAN": [1.196, 1.268], "PBEsol": [1.11, 1.167], "LDA": [1.12, 1.165], "HSE06": [1.278, 1.349]}, "agreement": "The methods agree on the sign of the defect's binding energy to the wall, and span 17% of the largest value. The methods agree on the sign of the highest climb to pass the defect, in the harder direction, less the clean wall's barrier, and span 16% of the largest value.", "as_the_wall_passes": {"states": ["defect deep in A", "wall 5.9 Å below the pair's middle", "top of band 1", "wall 3.3 Å below the pair's middle", "top of band 2", "wall 0.4 Å above the pair's middle", "top of band 3", "wall 7.2 Å above the pair's middle", "defect deep in B"], "energies_eV": {"r²SCAN+rVV10": [0.0, 0.03, 0.187, 0.093, 0.179, -1.049, 0.119, 0.016, -0.005], "r²SCAN": [0.0, 0.03, 0.18, 0.096, 0.163, -1.088, 0.108, 0.016, -0.005], "PBEsol": [0.0, 0.023, 0.183, 0.077, 0.163, -0.984, 0.126, 0.019, -0.005], "LDA": [0.0, 0.023, 0.2, 0.075, 0.185, -0.965, 0.155, 0.024, -0.007], "HSE06": [0.0, 0.032, 0.191, 0.103, 0.16, -1.157, 0.12, 0.02, -0.006]}}, "in_r²SCAN+rVV10": {"clean_wall_energy_mJ_per_m2": 232, "single_domain": {"lattice_Å": {"a": 5.271, "b": 5.06, "c": 5.083}, "change_of_polarisation_as_the_wall_passes_by_Berry_phases_µC_per_cm2": 132.8}, "deep_in_A": {"Y in place of Zr": {"distances_to_the_nearest_counter_ions_Å": [2.19, 2.2, 2.23, 2.25, 2.27, 2.32, 2.97, 3.43], "Bader_charge": 2.22}, "a vacancy of O": {"distances_of_the_nearest_counter_ions_from_the_empty_site_Å": [2.05, 2.34, 2.35, 3.28]}, "from_the_first_part_to_the_second_Å": [0.72, -1.72, -0.86], "furthest_move_of_a_host_atom": "O, by 0.38 Å"}, "deep_in_B": {"Y in place of Zr": {"distances_to_the_nearest_counter_ions_Å": [2.19, 2.2, 2.23, 2.25, 2.27, 2.32, 2.96, 3.44], "Bader_charge": 2.22}, "a vacancy of O": {"distances_of_the_nearest_counter_ions_from_the_empty_site_Å": [2.05, 2.33, 2.36, 3.28]}, "from_the_first_part_to_the_second_Å": [-0.73, -1.72, -0.85], "furthest_move_of_a_host_atom": "O, by 0.38 Å"}, "at_the_lowest_of_the_wall's_places": {"Y in place of Zr": {"distances_to_the_nearest_counter_ions_Å": [2.18, 2.19, 2.25, 2.26, 2.28, 2.39, 2.86, 3.23], "Bader_charge": 2.23}, "a vacancy of O": {"distances_of_the_nearest_counter_ions_from_the_empty_site_Å": [2.0, 2.2, 2.72, 2.93]}, "from_the_first_part_to_the_second_Å": [0.06, -1.88, -0.69], "furthest_move_of_a_host_atom": "O, by 0.77 Å"}}, "from_the_last_filled_level_to_the_first_empty_one_on_the_k-mesh_deep_in_A_deep_in_B_and_at_the_lowest_place_eV": {"about": "The charged sheet bends the bands across this cell, which can narrow these by 1 eV or more, and in a squat cell its images can widen them. So they're neither the crystal's gap nor a lone defect's level.", "r²SCAN+rVV10": [3.15, 2.89, 3.78], "HSE06": [4.17, 3.91, 4.81], "with_the_walls_and_no_defect": {"r²SCAN+rVV10": 4.28, "HSE06": 5.4}}, "structure_in_r²SCAN+rVV10": {"about": "The atoms within 3.9 Å of the first-named part of the defect at the lowest of the wall's places, in Å from it.", "atoms": ["Y 0.000 0.000 0.000", "O 0.707 -1.087 1.750", "O 1.321 0.909 -1.488", "O -1.993 -0.964 0.397", "O 1.244 1.436 1.215", "O -1.305 1.348 1.296", "O -1.307 1.261 -1.554", "O 1.577 -1.658 -1.709", "O 3.067 -0.902 0.430", "O 0.229 3.177 -0.650", "Zr 2.359 2.366 -0.229", "Zr -2.502 2.289 -0.200", "Zr 2.493 0.002 2.361", "O -0.572 -0.958 -3.247", "Zr -2.589 -0.006 2.354", "Zr 0.186 2.389 -2.613", "Zr -0.029 2.354 2.714", "Zr 2.580 -2.771 -0.200", "Zr -2.473 -0.007 -2.890", "Zr -0.037 -2.716 2.688", "Zr 2.526 -0.003 -2.883", "Zr -2.724 -2.695 -0.229", "Zr 0.085 -2.803 -2.682"]}, "notes_on_the_results": {"doubts": ["At 3 of its places the flat wall was no minimum, and all or part of it moved with no barrier.", "At its lowest place the wall is partway through a step. Holding it there costs more for a larger area, so the binding depends on the defects' spacing."]}, "run_times": ["r²SCAN+rVV10 relaxation of the unit cell in our DFT code, with starts or steps proposed by the learned potential PET-MAD, and its Berry phases (12 atoms): 42 s on 8 vCPUs (AMD EPYC).", "r²SCAN+rVV10 relaxations and elastic bands of a clean wall in our DFT code, with starts or steps proposed by the learned potential PET-MAD and a rough term for long-range fields (96 atoms): 1,912 s on 16 vCPUs (Intel Xeon).", "r²SCAN+rVV10 single points in our DFT code, with a search for lower electronic states, 3 runs (96 to 192 atoms): 589 to 1,891 s each on 16 vCPUs (AMD EPYC 9755, Intel Xeon).", "r²SCAN+rVV10 relaxations and elastic bands of the clean wall in the defect's cell, in our DFT code, with starts or steps proposed by the learned potential PET-MAD (192 atoms): 2,374 s on 32 vCPUs (AMD EPYC).", "r²SCAN+rVV10 relaxations of the defect with the wall at one place, in our DFT code, with starts or steps proposed by the learned potential PET-MAD, 8 runs (191 atoms): 282 to 791 s each on 16 vCPUs (AMD EPYC, Intel Xeon).", "r²SCAN+rVV10 relaxations in our DFT code, where the defect's forms at the wall's places differed, from each other's (191 atoms): 821 s on 16 vCPUs (Intel Xeon).", "a search by the learned potential PET-MAD for forms of the defect with one anion moved far, and r²SCAN+rVV10 relaxations in our DFT code of any low ones, 8 runs (191 atoms): 214 to 523 s each on 16 vCPUs (AMD EPYC, Intel Xeon).", "r²SCAN+rVV10 elastic bands of one step of the wall, in our DFT code, with starts or steps proposed by the learned potential PET-MAD, 3 runs (191 atoms): 1,184 to 2,214 s each on 16 vCPUs (AMD EPYC).", "r²SCAN relaxation of the unit cell in our DFT code, with starts or steps proposed by the learned potential PET-MAD, and its Berry phases (12 atoms): 49 s on 8 vCPUs (AMD EPYC).", "r²SCAN single points in our DFT code, with a search for lower electronic states, 2 runs (191 to 192 atoms): 1,275 to 1,914 s each on 16 vCPUs (AMD EPYC 9755, Intel Xeon).", "PBEsol relaxation of the unit cell in our DFT code, with starts or steps proposed by the learned potential PET-MAD, and its Berry phases (12 atoms): 51 s on 8 vCPUs (AMD EPYC).", "PBEsol single points in our DFT code, with a search for lower electronic states, 2 runs (191 to 192 atoms): 203 to 514 s each on 16 vCPUs (AMD EPYC, AMD EPYC 9755).", "LDA relaxation of the unit cell in our DFT code, with starts or steps proposed by the learned potential PET-MAD, and its Berry phases (12 atoms): 42 s on 8 vCPUs (AMD EPYC).", "LDA single points in our DFT code, with a search for lower electronic states, 2 runs (191 to 192 atoms): 201 to 362 s each on 16 vCPUs (AMD EPYC).", "HSE06 relaxation of the unit cell in our DFT code, with starts or steps proposed by the learned potential PET-MAD (12 atoms): 51 s on 8 vCPUs (AMD EPYC).", "HSE06 single points in our DFT code, with a search for lower electronic states (192 atoms): 3,836 s on 32 vCPUs (Intel Xeon).", "HSE06 single points in our DFT code, with a search for lower electronic states (191 atoms): 162 s on one H100."]}